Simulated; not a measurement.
{"material": "amorphous SiO₂/largely crystalline HfO₂ with an oxide layer of 50% Ag and 50% Y, at 10.9×10¹⁴ cations/cm²", "family": "thinner and thicker dipole layers between amorphous silica and largely crystalline hafnia", "design": {"dopant": "Ag", "codopant": "Y", "share": 50, "cations": 12}, "added_cations_1e14_per_cm2": {"Ag": 5.44, "Y": 5.44}, "method": "Learned potentials made this structure. NEP89 quenched the two films, and PET-MAD relaxed them, and then, with every mass set to 25 u, melted the middle of the stack at 5000 K, held it at 3200 K for 4.5 ps, cooled it to 1400 K in 9 ps and then to 100 K, and relaxed it. r²SCAN at 500 eV (PAW, Γ point, dipole correction) then relaxed it for up to 12 steps, towards 0.12 eV/Å. Atoms tagged 0 stayed where the potentials put them, and those tagged 2 moved as one body. The undoped stacks' and crystalline oxides' values were calculated beforehand in the DFT code, with the same PAW files. A threshold shift is the vacuum step of a blank, which is the same stack with a layer of HfO₂, less this stack's. The blank's layer has as many cations as this one. What HSE06 adds to the blank is taken from a blank with eight. No cell was tested for whether bonds still join the silica to the hafnia.", "check_against_measurements": "At this dose the method failed its check. With La, Al and Y, mean shifts from the blank were 0.37 V off, where predicting no shift gives 0.29, though the three came out in the measured order. From the stack with no layer, which wasn't the check's zero, they were 0.20 V off. The measured values were interpolated or scaled from other doses, and the other elements and quantities are unchecked at this one. No measured shift was compared for Ag. Measured with Y alone, in other stacks: −0.14 V for 0.1 nm of its oxide, and −0.22 V for 0.7 nm (Zheng et al., IEEE Transactions on Electron Devices, 2022).", "limits": "There is no silicon channel, gate metal or fixed charge, and the layer was put at the interface by hand. The potentials have no explicit long-range electrostatics. PET-MAD's energies favour large dipoles more than r²SCAN's do, so it probably exaggerates differences between layers. The slab's free faces can set its gap. The melt's height is fixed by an assumed volume for each oxide, which the added thickness mostly repeats.", "note": "This is one small glass. Its step scatters from glass to glass by 0.6 to 1.2 V, depending on the layer, so only the mean of many is a prediction. A state's shares are as the DFT code divides it among the atoms, and another division would give other shares.", "zero_of_the_shifts": "The blank only adds HfO₂ to HfO₂, which should shift nothing, yet its vacuum step lies 0.41 ± 0.05 V from that of the stack with no layer, for an unknown cause. So the zero of these shifts is unsure by about that much, and those from the blank were mostly more negative than the measured ones.", "threshold_shift_of_all_cells_V": {"mean": -1.019, "standard_error": 0.088, "cells": 117, "mean_from_the_stack_with_no_layer": -0.579}, "r2SCAN": {"vacuum_step_hafnia_less_silica_eV": -1.101, "slab_gap_eV": 2.693, "highest_filled_state_shares": {"O": 0.4, "Si": 0.01, "Hf": 0.01, "Y": 0.01, "Ag": 0.56}, "lowest_empty_state_shares": {"O": 0.46, "Si": 0.03, "Hf": 0.03, "Y": 0.05, "Ag": 0.44}, "threshold_shift_V": -0.882, "largest_force_left_eV_per_angstrom": 0.096, "dopants": {"Ag": {"effective_coordination_number": 2.86, "oxygen_bond_angstrom": 2.281, "share_of_its_oxygens_on_Si": 0.47, "share_of_its_oxygens_on_Hf": 0.41}, "Y": {"effective_coordination_number": 4.88, "oxygen_bond_angstrom": 2.236, "share_of_its_oxygens_on_Si": 0.35, "share_of_its_oxygens_on_Hf": 0.57}}, "Si_O_Si_bridges": 43, "oxygens_on_one_Si": 10, "O_O_bonds": 0}, "structure_from_the_learned_potentials": {"cell_angstrom": [10.5, 10.5, 30.0], "elements": "O O O O Si O Si O O O O O Si O O Si Si Si O Si Si O O O Si O Si O O Si O O O Si O O O O O Si Si O O Si O O O O O Si Si O O O O O O Si Si O Si O O O Si Si O O Si O O Si O O Hf Hf O O O O O O O O O Hf Hf O Hf O Hf Hf Hf Hf O O Hf O Hf O O O O O O O O Hf Hf O Hf Hf Hf O O O Hf O O O O O O Hf O Hf O O O O O O Hf Hf O O O Hf O O O O Hf Hf Y O O O Ag Ag Y O Y Y Ag O O O Ag Y O Ag Ag O Y O O O", "tags": "101100001101111010111001000011101101111100010001011101000000111001010010112112121122211212111222212212111212222211222221211211111212212111122212111111111111111111111111", "positions_angstrom": [[5.167, 7.565, 10.143], [8.443, 6.073, 7.797], [4.146, 6.421, 13.005], [7.095, 8.965, 13.172], [9.724, 2.888, 8.278], [2.887, 0.908, 7.983], [4.263, 3.494, 6.951], [10.034, 6.24, 5.787], [0.662, 9.313, 10.139], [7.233, 5.87, 12.448], [4.219, 4.968, 6.284], [8.983, 6.144, 10.511], [3.734, 1.729, 9.103], [3.757, 5.38, 10.568], [1.734, 5.545, 12.295], [7.697, 0.242, 5.808], [8.677, 5.424, 11.98], [8.454, 5.959, 6.164], [3.341, 1.309, 13.281], [8.336, 4.877, 16.374], [3.344, 5.304, 12.142], [3.634, 6.554, 8.145], [2.22, 6.694, 5.981], [4.558, 3.062, 14.924], [1.938, 1.7, 6.896], [7.77, 4.581, 5.574], [6.352, 8.117, 6.068], [4.83, 7.526, 5.923], [7.544, 4.17, 9.581], [6.112, 0.658, 10.453], [7.012, 1.883, 11.05], [3.028, 2.708, 6.194], [8.913, 8.754, 8.899], [8.71, 5.286, 9.167], [8.655, 2.882, 7.091], [9.148, 2.079, 9.592], [0.809, 7.994, 12.367], [9.484, 5.755, 17.106], [3.098, 1.568, 10.591], [3.342, 2.842, 13.916], [7.491, 9.409, 8.451], [9.236, 10.458, 5.364], [0.541, 7.594, 7.882], [3.525, 0.622, 11.848], [6.641, 9.567, 5.336], [3.904, 3.24, 8.543], [10.012, 4.357, 8.913], [6.944, 9.9, 9.907], [6.643, 8.289, 7.65], [3.844, 6.784, 9.732], [8.121, 2.948, 10.535], [2.667, 9.758, 11.835], [7.672, 0.173, 7.442], [9.785, 5.961, 13.052], [0.144, 10.117, 7.649], [0.609, 8.67, 5.481], [5.844, 3.1, 6.78], [0.024, 8.908, 8.73], [0.727, 7.261, 6.281], [7.322, 1.73, 5.256], [0.824, 6.526, 13.192], [3.583, 3.782, 12.614], [2.534, 7.603, 10.288], [1.306, 0.767, 5.724], [0.179, 10.134, 6.019], [1.721, 8.639, 11.167], [0.671, 2.4, 7.697], [8.815, 3.761, 11.794], [3.73, 6.478, 6.548], [7.495, 7.1, 5.522], [5.229, 1.124, 9.195], [7.357, 3.101, 6.162], [10.161, 5.449, 21.014], [2.141, 8.901, 20.81], [7.339, 7.154, 24.316], [0.943, 3.59, 20.575], [4.413, 5.467, 17.206], [8.487, 1.904, 24.744], [7.058, 5.807, 15.946], [8.813, 3.656, 22.931], [7.419, 2.032, 20.228], [10.143, 8.922, 21.107], [3.236, 5.401, 24.741], [0.839, 3.652, 22.738], [0.8, 8.904, 24.696], [8.918, 8.903, 19.455], [0.971, 0.21, 20.602], [8.488, 8.902, 24.744], [6.295, 3.647, 20.674], [6.087, 3.656, 22.731], [3.66, 8.87, 19.392], [3.694, 1.904, 19.368], [1.112, 7.129, 20.618], [7.339, 3.654, 24.317], [3.242, 8.908, 24.74], [6.046, 8.906, 24.685], [4.678, 8.906, 23.211], [10.191, 7.262, 19.137], [9.93, 8.905, 23.222], [3.241, 1.905, 24.74], [4.399, 1.652, 17.422], [3.558, 3.654, 22.923], [2.475, 7.142, 18.931], [10.054, 3.691, 19.09], [2.185, 5.352, 20.718], [3.563, 7.155, 22.931], [2.195, 1.93, 20.759], [4.678, 1.906, 23.21], [7.342, 0.153, 24.317], [0.797, 1.906, 24.699], [9.93, 1.906, 23.223], [2.092, 3.653, 24.321], [6.481, 0.253, 20.669], [7.496, 8.936, 20.9], [8.811, 7.158, 22.926], [6.042, 5.405, 24.688], [2.092, 7.154, 24.322], [6.089, 7.153, 22.729], [0.841, 7.157, 22.737], [7.467, 5.295, 20.448], [3.562, 0.157, 22.924], [4.935, 5.398, 21.05], [4.991, 0.161, 19.381], [2.096, 0.154, 24.322], [7.74, 4.036, 17.72], [6.357, 7.155, 20.632], [10.244, 1.885, 21.133], [2.475, 3.637, 18.867], [4.962, 1.953, 21.101], [0.794, 5.409, 24.689], [8.776, 3.934, 15.173], [8.484, 5.407, 24.74], [4.675, 5.404, 23.213], [3.684, 5.395, 19.269], [6.046, 1.907, 24.684], [4.937, 8.794, 21.068], [10.086, 0.032, 19.066], [9.066, 5.476, 19.144], [7.451, 10.344, 18.719], [8.814, 0.154, 22.931], [0.84, 0.154, 22.742], [6.089, 0.154, 22.731], [5.801, 0.088, 17.423], [9.926, 5.408, 23.216], [5.909, 7.296, 17.144], [10.162, 1.737, 16.56], [4.448, 9.005, 17.484], [6.928, 1.524, 16.469], [1.108, 6.66, 16.986], [7.893, 7.312, 14.484], [5.555, 3.448, 16.764], [6.625, 9.276, 16.076], [7.174, 0.213, 14.468], [8.799, 1.875, 18.225], [2.028, 3.552, 16.735], [1.865, 3.048, 14.593], [2.488, 0.135, 19.01], [9.071, 0.77, 13.829], [1.378, 0.844, 17.33], [10.16, 2.448, 14.587], [4.996, 7.1, 19.184], [9.403, 9.289, 12.754], [3.268, 5.938, 15.392], [5.057, 3.65, 19.094], [5.866, 7.479, 12.143], [1.284, 6.698, 14.695], [5.12, 0.215, 11.682], [7.595, 7.314, 18.827]]}, "structure_after_r2SCAN": {"cell_angstrom": [10.5, 10.5, 30.0], "elements": "O O O O Si O Si O O O O O Si O O Si Si Si O Si Si O O O Si O Si O O Si O O O Si O O O O O Si Si O O Si O O O O O Si Si O O O O O O Si Si O Si O O O Si Si O O Si O O Si O O Hf Hf O O O O O O O O O Hf Hf O Hf O Hf Hf Hf Hf O O Hf O Hf O O O O O O O O Hf Hf O Hf Hf Hf O O O Hf O O O O O O Hf O Hf O O O O O O Hf Hf O O O Hf O O O O Hf Hf Y O O O Ag Ag Y O Y Y Ag O O O Ag Y O Ag Ag O Y O O O", "tags": "101100001101111010111001000011101101111100010001011101000000111001010010112112121122211212111222212212111212222211222221211211111212212111122212111111111111111111111111", "positions_angstrom": [[5.138, 7.576, 10.16], [8.443, 6.073, 7.797], [4.098, 6.319, 12.993], [7.071, 8.87, 13.08], [9.724, 2.888, 8.278], [2.887, 0.908, 7.983], [4.263, 3.494, 6.951], [10.034, 6.24, 5.787], [0.679, 9.331, 10.123], [7.207, 5.756, 12.466], [4.219, 4.968, 6.284], [8.94, 6.116, 10.521], [3.728, 1.728, 9.102], [3.765, 5.353, 10.53], [1.694, 5.496, 12.218], [7.697, 0.242, 5.808], [8.656, 5.366, 11.981], [8.454, 5.959, 6.164], [3.251, 1.254, 13.256], [8.23, 4.762, 16.227], [3.301, 5.236, 12.086], [3.634, 6.554, 8.145], [2.22, 6.694, 5.981], [4.434, 3.047, 14.841], [1.938, 1.7, 6.896], [7.77, 4.581, 5.574], [6.352, 8.117, 6.068], [4.83, 7.526, 5.923], [7.541, 4.141, 9.558], [6.098, 0.646, 10.451], [7.007, 1.864, 11.034], [3.028, 2.708, 6.194], [8.913, 8.755, 8.905], [8.7, 5.274, 9.164], [8.655, 2.882, 7.091], [9.153, 2.061, 9.577], [0.779, 7.942, 12.307], [9.392, 5.634, 16.948], [3.066, 1.524, 10.572], [3.231, 2.805, 13.835], [7.491, 9.409, 8.451], [9.236, 10.458, 5.364], [0.541, 7.594, 7.882], [3.498, 0.583, 11.828], [6.641, 9.567, 5.336], [3.904, 3.24, 8.543], [10.012, 4.357, 8.913], [6.928, 9.894, 9.898], [6.643, 8.289, 7.65], [3.836, 6.773, 9.727], [8.117, 2.919, 10.514], [2.679, 9.695, 11.82], [7.672, 0.173, 7.442], [9.768, 5.914, 13.035], [0.144, 10.117, 7.649], [0.609, 8.67, 5.481], [5.844, 3.1, 6.78], [0.024, 8.908, 8.73], [0.727, 7.261, 6.281], [7.322, 1.73, 5.256], [0.805, 6.48, 13.132], [3.508, 3.696, 12.506], [2.504, 7.56, 10.262], [1.306, 0.767, 5.724], [0.179, 10.134, 6.019], [1.711, 8.606, 11.14], [0.671, 2.4, 7.697], [8.829, 3.713, 11.768], [3.73, 6.478, 6.548], [7.495, 7.1, 5.522], [5.217, 1.118, 9.194], [7.357, 3.101, 6.162], [10.068, 5.318, 20.856], [2.055, 8.771, 20.668], [7.257, 7.016, 24.163], [0.858, 3.454, 20.42], [4.336, 5.333, 17.108], [8.405, 1.766, 24.591], [6.965, 5.711, 15.815], [8.731, 3.517, 22.778], [7.326, 1.892, 20.069], [10.056, 8.787, 20.948], [3.155, 5.262, 24.589], [0.757, 3.513, 22.586], [0.718, 8.765, 24.544], [8.831, 8.77, 19.3], [0.876, 0.075, 20.442], [8.406, 8.764, 24.592], [6.209, 3.505, 20.528], [6.006, 3.518, 22.579], [3.57, 8.742, 19.255], [3.604, 1.765, 19.23], [1.018, 6.998, 20.47], [7.257, 3.516, 24.165], [3.161, 8.769, 24.588], [5.964, 8.767, 24.533], [4.597, 8.768, 23.058], [10.103, 7.128, 18.982], [9.848, 8.766, 23.069], [3.16, 1.766, 24.587], [4.297, 1.515, 17.281], [3.476, 3.516, 22.77], [2.39, 7.005, 18.808], [9.97, 3.559, 18.934], [2.094, 5.222, 20.588], [3.481, 7.017, 22.778], [2.106, 1.789, 20.614], [4.596, 1.768, 23.058], [7.26, 0.015, 24.165], [0.716, 1.768, 24.546], [9.848, 1.767, 23.07], [2.01, 3.515, 24.168], [6.388, 0.107, 20.517], [7.418, 8.801, 20.756], [8.729, 7.019, 22.773], [5.96, 5.267, 24.535], [2.01, 7.016, 24.169], [6.007, 7.015, 22.577], [0.759, 7.019, 22.584], [7.372, 5.152, 20.276], [3.48, 0.019, 22.771], [4.852, 5.257, 20.905], [4.896, 0.028, 19.232], [2.015, 0.016, 24.17], [7.651, 3.908, 17.565], [6.279, 7.022, 20.481], [10.152, 1.746, 20.971], [2.383, 3.506, 18.746], [4.877, 1.814, 20.953], [0.712, 5.27, 24.537], [8.654, 3.832, 15.012], [8.402, 5.269, 24.588], [4.594, 5.266, 23.06], [3.601, 5.26, 19.152], [5.964, 1.769, 24.532], [4.864, 8.676, 20.92], [9.996, -0.104, 18.901], [8.978, 5.339, 18.99], [7.351, 10.201, 18.566], [8.733, 0.016, 22.779], [0.759, 0.015, 22.589], [6.008, 0.015, 22.578], [5.705, -0.044, 17.275], [9.844, 5.269, 23.064], [5.801, 7.168, 17.008], [10.101, 1.675, 16.422], [4.351, 8.874, 17.343], [6.833, 1.392, 16.32], [1.031, 6.521, 16.887], [7.979, 7.299, 14.487], [5.47, 3.323, 16.663], [6.521, 9.151, 15.919], [7.081, 0.125, 14.33], [8.725, 1.74, 18.077], [1.841, 3.507, 16.625], [1.742, 3.034, 14.458], [2.39, 0.001, 18.863], [8.986, 0.692, 13.712], [1.333, 0.702, 17.105], [10.067, 2.377, 14.441], [4.908, 6.976, 19.051], [9.432, 9.239, 12.764], [3.187, 5.819, 15.324], [4.968, 3.505, 18.954], [5.848, 7.355, 12.15], [1.274, 6.704, 14.62], [5.107, 0.233, 11.691], [7.504, 7.187, 18.68]]}, "run_times": ["melt and quench of 2 cells with the learned potential PET-MAD, 64 runs (168 atoms): 2,908 to 5,626 s each on 4 vCPUs (AMD EPYC, Intel Xeon).", "r²SCAN relaxation, 120 runs (168 atoms): 112 to 866 s each on 16 vCPUs (AMD EPYC, Intel Xeon).", "HSE06 single point, 4 runs (168 atoms): 666 to 1,757 s each on 16 vCPUs (AMD EPYC, Intel Xeon)."]}